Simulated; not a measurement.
{"formula": "Hg2Tl6Te3", "space_group": "P-1", "property": "plasma frequency and Fermi velocity", "method": {"name": "r²SCAN+rVV10", "program": "The DFT code and BoltzTraP2 26.3.1", "known_error": "In our tests on 28 metals, its plasma frequencies missed the measured ones by 13% in the median and were mostly too high, most of all in the magnets Fe and FeSn, at 1.7 and 2.6 times the measured."}, "notes": ["BoltzTraP2 interpolated the bands from 2521 irreducible k-points. The sums over the Fermi surface are at 300 K, without spin–orbit coupling. The plasma frequency is Drude's, unscreened. All electrons are taken to have one mean free path λ, which isn't calculated. Correlations that make electrons heavier are left out.", "The remaining notes are on the crystal's structure and ground state.", "The crystal's structure is within 0.1 Å of space group C2/m."], "caution": "Some of these results are doubtful; see the notes after them.", "structure": {"cell": {"a": 5.028, "b": 5.279, "c": 13.836, "alpha": 83.16, "beta": 79.67, "gamma": 89.87}, "sites": [["Hg", "2i", 0.4638, 0.276, 0.0723], ["Tl", "2i", 0.0847, 0.5169, 0.8307], ["Tl", "2i", 0.2793, 0.3562, 0.4406], ["Tl", "2i", 0.3771, 0.8481, 0.2447], ["Te", "1a", 0, 0, 0], ["Te", "2i", 0.1826, -0.0345, 0.6354]], "relaxed_in": "r²SCAN+rVV10", "starting_structure": "a calculated one from the Alexandria database"}, "values": {"plasma_frequency_eV": 0.93, "rms_fermi_velocity_1e5_m_per_s": 3.34, "resistivity_times_mean_free_path_1e-16_ohm_m2": 199, "lowest_plasma_frequency_eV": 0.54, "highest_plasma_frequency_eV": 1.08, "resistivity_times_mean_free_path_along_best_axis_1e-16_ohm_m2": 154, "resistivity_times_mean_free_path_along_worst_axis_1e-16_ohm_m2": 464}, "ground_state": {"method": "r²SCAN+rVV10", "program": "dft", "energy_above_hull_meV_per_atom": 64, "magnetic_order": "none"}, "notes_on_the_results": {"notes": ["The plasma frequency is 1.08 eV at 34° from [11−1], 1.07 at 8° from a and 0.54 at 17° from [1−1−1], with a root mean square of 0.93. On their own k-mesh, these sums have 0.097 states per eV and atom at the Fermi level.", "The resistivity times λ is 154 × 10⁻¹⁶ Ω m² at 35° from [11−1], 155 at 18° from a and 464 at 16° from [011], with a harmonic mean of 199.", "In this method it has few carriers, whose number rests on a slight overlap of the bands, so these figures are only rough.", "The remaining notes are on the crystal's structure and ground state.", "The crystal's relaxation moved far from the starting structure."]}, "run_times": {"this_property": ["r²SCAN+rVV10 single point with band energies, 7 runs (11 atoms, 160 k-points): from 13 s (bands at 122 k-points) to 66 s (bands at 2,521 k-points) on 16 vCPUs, summing to 4.5 min.", "BoltzTraP2, band interpolation and Boltzmann transport, 4 runs (11 atoms, 2 bands): from 2 s (122 irreducible k-points) to 35 s (2,521 irreducible k-points) on 4 vCPUs (AMD EPYC), summing to 44 s.", "Together these used 74 vCPU-minutes."]}}